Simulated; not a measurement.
{"formula": "CaFe2AsP", "space_group": "I4mm", "property": "orbital make-up of the electronic states", "method": {"name": "r²SCAN, with Löwdin's projections of the states", "program": "our DFT code", "known_error": "In our tests on 61 crystals, our DFT code and VASP agreed within 0.05 eV on a centre and 1 point on a share nine times in ten, but another choice of orbitals often changes a share by 10 to 60% of itself, and typically moves a centre by 0.1 eV, or by 0.3 for an early metal's d and 0.7 for a metal's p."}, "notes": ["Our DFT code projects the states on free atoms' orbitals, made orthogonal by Löwdin's method, and our own script averages over energy, so counts and shares are approximate.", "A shell's centre is the mean energy of the middle 80% of its filled states, over all its element's atoms, and its marks are the means around their 10% and 90% points. Its count includes its share of the bonds, so a formally empty shell has one too.", "Energies are from the Fermi level, and states are counted down to −12 eV, or −17 for As 4s, As 4p and P 3p. A shell may have gaps between its marks, so its centre is a mean and needn't be a level. Weight in a distant band can pull a mark far out, and the centre too.", "Densities of states are of both spins, and are converged to about 5%, except beside narrow peaks and in dips. Those at the Fermi level are averaged over about 0.1 eV, so beside a steep edge they take in its tail.", "The rest of the states lies in shells that aren't named, such as most elements' outer s, or in no orbital, as between the atoms. Most metals' empty p shells aren't projected on, so their neighbours' counts and shares take in part of that weight.", "The empty d shell of Ca is projected on for the shares, and not for the counts.", "The d shell of Ca is wide enough to take in part of the neighbours' states, so its weight at the Fermi level can be too high.", "The remaining notes are on the crystal's structure and ground state.", "r²SCAN puts the magnetic metals Cr, Fe and Co too low in energy beside many of their compounds, so one that has been made can seem unstable, most of all where that element is among its competing phases.", "In square sheets of Fe in tetrahedra, r²SCAN gives moments that are too large, and often a gap. Real crystals with such sheets are mostly metals, with smaller moments or, as in FeSe and LiFeAs, no magnetic order.", "r²SCAN can give a metal moments that are too large, or that the real one lacks, and can choose the wrong order."], "caution": "The crystal's structure or ground state is in some doubt; see the notes after the results.", "values": {"filled_shells": {"Fe 3d": {"electrons_per_atom": 6.8, "centre_eV": -2.86, "lower_mark_eV": -5.0, "upper_mark_eV": -0.8}, "As 4s": {"electrons_per_atom": 1.7, "centre_eV": -11.71, "lower_mark_eV": -12.6, "upper_mark_eV": -7.3}, "As 4p": {"electrons_per_atom": 4.2, "centre_eV": -3.75, "lower_mark_eV": -5.8, "upper_mark_eV": -1.2}, "P 3p": {"electrons_per_atom": 4.2, "centre_eV": -4.11, "lower_mark_eV": -5.9, "upper_mark_eV": -1.3}}, "states_at_the_fermi_level_per_eV_per_atom": 0.14, "mean_states_per_eV_per_atom_in_ranges_from_the_fermi_level": {"−1.5 to 0 eV": 0.65, "−0.3 to 0 eV": 0.12, "0 to 0.3 eV": 0.22, "0 to 1.5 eV": 0.73}, "shares_at_the_fermi_level_percent": {"Fe 3d": 67, "Ca 3d": 12, "P 3p": 5, "As 4p": 5, "As 4s": 1, "the rest": 11}, "states_at_the_fermi_level_per_eV_per_atom_of_its_element": {"Ca 3d": 0.083, "Fe 3d": 0.24, "As 4s": 0.005, "As 4p": 0.035, "P 3p": 0.037}}, "structure": {"cell": {"a": 3.843, "c": 11.767}, "sites": [["Ca", "2a", 0, 0, 0], ["Fe", "4b", 0, 0.5, 0.239], ["As", "2a", 0, 0, 0.3621], ["P", "2a", 0, 0, 0.6343]], "relaxed_in": "r²SCAN", "starting_structure": "a calculated one from the Open Quantum Materials Database"}, "ground_state": {"method": "r²SCAN", "program": "our DFT code", "energy_above_hull_meV_per_atom": 47, "magnetic_order": "antiferromagnetic"}, "notes_on_the_results": {"notes": ["Within 1.5 eV of the Fermi level the density of states, per eV and atom and averaged over about 0.1 eV, is highest (1.28) at +1.20 eV. Within 1.5 eV of the Fermi level it is lowest (0.11) at −0.10 eV.", "The remaining notes are on the crystal's structure and ground state.", "In its magnetic order, a distortion strains the crystal by up to 1.8%, which is averaged out in the structure that is given."]}, "run_times": {"this_property": ["Our DFT code, r²SCAN single point with density of states, 2 runs (10 atoms, 7×7×7 k-mesh, 2,028-point k-mesh for the density of states, spin-polarised): 1.8 to 2.2 min each on 16 vCPUs (AMD EPYC).", "Of these, the runs added for the analysis of the shells (methods run: r²SCAN) used 29 vCPU-minutes.", "Of these, the runs added for the analysis of the Fermi level (methods run: r²SCAN) used 35 vCPU-minutes.", "A calculation may also rest on runs that weren't added for it."]}}